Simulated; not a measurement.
{"formula": "AgCuPO4", "space_group": "Pbca", "property": "orbital make-up of the electronic states", "method": {"name": "r²SCAN+U (U = 3 eV on Cu), with Löwdin's projections of the states", "program": "our DFT code", "known_error": "In our tests on eleven compounds of Cr to Ni, VASP's U, which acts on other orbitals than our DFT code's, gave the d states 1 to 9 points more of the valence edge, in one made the lowest empty state another band's, and moved the d states' centre up by up to 0.4 eV and the anion's p down by up to 0.6 in the five where those were compared, while another choice of orbitals often changes a share by 10 to 60% of itself."}, "notes": ["Our DFT code projects the states on free atoms' orbitals, made orthogonal by Löwdin's method, and our own script averages over energy, so counts and shares are approximate.", "A shell's centre is the mean energy of the middle 80% of its filled states, over all its element's atoms, and its marks are the means around their 10% and 90% points. Its count includes its share of the bonds, so a formally empty shell has one too.", "What a shell has below the lowest energy that is counted, as in the 2s bands of N, O and F, is left out, so its count can be short.", "Energies are from the valence-band top, and states are counted down to −12 eV. A shell may have gaps between its marks, so its centre is a mean and needn't be a level. Weight in a distant band can pull a mark far out, and the centre too.", "The U lowers the filled states of the shell that it acts on and raises the empty ones, so these figures depend on its size.", "The shares of the highest filled and the lowest empty state are means over any states that are degenerate with them. Those within 0.3 eV can differ, since a flatter band nearby can outweigh that state.", "The rest of the states lies in shells that aren't named, such as most elements' outer s, or in no orbital, as between the atoms. Most metals' empty p shells aren't projected on, so their neighbours' counts and shares take in part of that weight.", "The remaining notes are on the crystal's structure and ground state.", "In our tests on ten oxides and oxychlorides of divalent Cu, the gap in r²SCAN with a U missed measured ones by 0.4 eV on average, and was from 1.0 too narrow to 0.4 too wide.", "r²SCAN+U can choose the wrong magnetic order, or give one to a crystal that really has none.", "Where Cu is beyond divalent, the gap and the moments can be false: r²SCAN with a U gave both to LaCuO₃, whose films are paramagnetic metals (Wang et al., arXiv:2504.07369, 2025)."], "caution": "The crystal's structure or ground state is in some doubt; see the notes after the results.", "structure": {"cell": {"a": 5.631, "b": 7.573, "c": 15.844}, "sites": [["Ag", "8c", 0.1381, 0.1749, 0.217], ["Cu", "8c", 0.111, 0.6791, 0.5247], ["P", "8c", 0.0973, 0.5213, 0.8894], ["O", "8c", 0.0405, 0.655, 0.1126], ["O", "8c", 0.0517, 0.1654, 0.5645], ["O", "8c", 0.142, 0.5804, 0.7987], ["O", "8c", 0.166, 0.501, 0.4387]], "relaxed_in": "r²SCAN+U (U = 3 eV on Cu)", "starting_structure": "a measured one from the Crystallography Open Database"}, "values": {"filled_shells": {"Ag 4d": {"electrons_per_atom": 9.9, "centre_eV": -1.36, "lower_mark_eV": -3.1, "upper_mark_eV": -0.4}, "Cu 3d": {"electrons_per_atom": 9.2, "centre_eV": -3.96, "lower_mark_eV": -6.3, "upper_mark_eV": -2.0}, "P 3p": {"electrons_per_atom": 1.1, "centre_eV": -6.05, "lower_mark_eV": -7.5, "upper_mark_eV": -2.8}, "O 2p": {"electrons_per_atom": 5.1, "centre_eV": -3.94, "lower_mark_eV": -7.5, "upper_mark_eV": -1.1}}, "shares_within_0.3_eV_of_the_valence_band_top_percent": {"Ag 4d": 58, "O 2p": 38, "Cu 3d": 1, "P 3p": 1, "the rest": 2}, "shares_within_0.3_eV_of_the_conduction_band_bottom_percent": {"Cu 3d": 69, "O 2p": 23, "P 3p": 1, "Ag 4d": 1, "the rest": 6}, "shares_of_the_highest_filled_state_percent": {"Ag 4d": 58, "O 2p": 38, "Cu 3d": 1, "P 3p": 1, "the rest": 2}, "shares_of_the_lowest_empty_state_percent": {"Cu 3d": 68, "O 2p": 22, "P 3p": 1, "Ag 4d": 1, "the rest": 9}}, "ground_state": {"method": "r²SCAN+U", "program": "our DFT code", "energy_above_hull_meV_per_atom": 5, "magnetic_order": "antiferromagnetic"}, "notes_on_the_results": {"notes": ["The remaining notes are on the crystal's structure and ground state.", "The electrons with a U may settle in several states, and this is the lowest that a search found in this cell."]}, "run_times": {"this_property": ["Our DFT code, r²SCAN+U single point with density of states (56 atoms, 60 k-points, 320-point k-mesh for the density of states, spin-polarised): 18 min on 16 vCPUs (AMD EPYC)."]}}